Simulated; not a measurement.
{"formula": "SrLa3Al8", "space_group": "R3m", "property": "Bader charges", "method": {"name": "r²SCAN, with Bader's analysis of the density", "program": "our DFT code", "known_error": "In our tests on over 100 crystals, our DFT code's and VASP's mean charges of an element differed by 0.01 e in the median, and by about 0.3 e at most, in perchlorates, where our DFT code's match a calculation with all the electrons."}, "notes": ["Sites are numbered by element in the order of the structure's list, and are given only where an element's atoms differ by 0.05 e or more.", "A Bader charge is not an oxidation state: in a salt it's usually smaller, and in an alloy it also counts how the atoms share the space.", "Our own script averages the atoms' charges, and gives any maximum of the density on a bond between two like atoms of a non-metal or metalloid to those atoms.", "Electrons between the atoms, as in an electride, count as an atom's unless the density has a maximum there."], "values": {"mean_charges_e": {"Sr": 1.18, "La": 1.1, "Al": -0.56}, "charges_of_unlike_sites_e": {"Al1": -0.61, "Al2": -0.51, "Al3": -0.57, "Al4": -0.55}, "mean_basin_volumes_Å3": {"Sr": 18.7, "La": 24.0, "Al": 22.5}}, "structure": {"cell": {"a": 5.766, "c": 28.236}, "sites": [["Sr", "3a", 0, 0, 0], ["La", "3a", 0, 0, 0.1243], ["La", "3a", 0, 0, 0.5], ["La", "3a", 0, 0, 0.6254], ["Al", "3a", 0, 0, 0.3125], ["Al", "3a", 0, 0, 0.8123], ["Al", "9b", 0.1663, 0.8337, 0.3966], ["Al", "9b", 0.1674, 0.8326, 0.8951]], "relaxed_in": "r²SCAN", "starting_structure": "a calculated one from the Alexandria database"}, "ground_state": {"method": "r²SCAN", "program": "our DFT code", "energy_above_hull_meV_per_atom": 7, "magnetic_order": "none"}, "run_times": {"this_property": ["Our DFT code, r²SCAN single point with Bader charges (12 atoms, 392 k-points): 30 s on 4 vCPUs (AMD EPYC)."]}}